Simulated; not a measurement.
{"material": "amorphous Al₃₂Si₂₅Ti₂₃Hf₂₀ oxide", "family": "amorphous high-κ oxides", "design": {"base": "Al", "second": "Si", "second_percent": 25, "third": "Hf", "third_percent": 20, "fourth": "Ti", "fourth_percent": 23, "nitrogen": 0}, "nominal_atomic_percent": {"Al": 11.27, "Hf": 7.04, "O": 64.79, "Si": 8.8, "Ti": 8.1}, "method": "One cell of this glass, which learned potentials quenched from the melt and DFT then relaxed. One cell's values scatter about the glass's. Springs kept the hot anions from pairing. So fast a quench leaves more disorder than a real glass has, and the composition may really crystallise or unmix. VASP then calculated the cells in r²SCAN+rVV10 at one k-point, without spin. A cell counts as relaxed if no force is over 0.15 eV/Å. A learned potential proposes how the ions follow a strain or a field, and directions in which it slides are pinned. That can leave one cell's modulus a fifth too high. The moduli are Voigt's averages, an upper bound. Neighbours are counted within 1.32 times the cation's usual distance to its three nearest anions, and their means are over the cations. The mean bond length averages each kind of bond's median. The formation energy is from the elements' crystals and molecules, whose runs had their own cutoff and k-meshes, with no correction. The electrons' responses are plain r²SCAN's. The spectrum is of independent electrons on a finer mesh, with the empty bands raised by HSE06's shift. Tauc's line is fitted where α is 30,000 to 200,000 per cm, and no gap is given where it ends well below the cells' lowest transitions. The index is at 633 nm, from ε∞ in a finite field, with that spectrum's dispersion.", "check_against_measurements": {"summary": "Against measurements on dense films and bulk glasses of oxides and oxynitrides, this method's mean error, and its root-mean-square error in a change, were: density 1% low and 5% (45 cases); Young's modulus 18% low and 21% (29 cases); index 1% high and 3% (34 cases); dielectric constant κ 3% low and 37% (76 cases); Tauc gap 13% low and 23% (31 cases, and 1 with no value). Over amorphous materials of all sorts, they were 1% high and 2% for 50 bond lengths, and 1% high and 13% for 53 coordination numbers. No formation energy or thermal conductivity was compared.", "properties": {"density": {"bar": "met", "least_change_taken_as_resolved": "12%"}, "Young's modulus": {"bar": "missed, with an error in a change of 21% (23% among films), against a bar of 11% and 64% for predicting no change", "least_change_taken_as_resolved": "26%"}, "refractive index": {"bar": "missed, with an error in a change of 4.1% among films, against a bar of 3.5% and 19% for predicting no change", "least_change_taken_as_resolved": "7%"}, "dielectric constant κ": {"bar": "missed, with an error in a change of 37% (45% among films), against a bar of 15% and 90% for predicting no change", "least_change_taken_as_resolved": "57%"}, "Tauc gap": {"bar": "missed, with an error in a change of 23%, against a bar of 9% and 39% for predicting no change", "least_change_taken_as_resolved": "26%"}, "mean bond length": {"bar": "missed, with an error in a change of 2.7% among films, against a bar of 2% and 22% for predicting no change", "least_change_taken_as_resolved": "4%"}, "mean coordination number": {"bar": "missed, with an error in a change of 13% (15% among films), against a bar of 10% and 69% for predicting no change", "least_change_taken_as_resolved": "17%"}}}, "atoms_in_the_cell": {"Al": 12, "Hf": 7, "O": 66, "Si": 9, "Ti": 8}, "density_g_per_cm3": 4.568, "youngs_modulus_gpa": 120.516, "mean_coordination": 4.944, "mean_bond_length_angstrom": 1.881, "formation_energy_ev_per_atom": -3.231, "static_dielectric_constant": 13.184, "refractive_index": 1.899, "tauc_gap_ev": 4.133, "bulk_modulus_gpa": 97.426, "shear_modulus_gpa": 46.573, "electronic_dielectric_constant": 3.494, "hse06_gap_between_levels_at_gamma_ev": 4.165, "failures": [], "structure_from_the_learned_potential": {"cubic_cell_side_angstrom": 10.611, "positions_angstrom": {"Al": [[10.203, 5.219, 9.869], [3.754, 2.506, 5.347], [6.38, 1.229, 4.426], [9.331, 4.665, 2.281], [5.273, 4.192, 7.712], [8.834, 8.342, 9.792], [3.537, 8.095, 6.335], [1.585, 5.26, 1.626], [9.212, 2.278, 10.297], [0.573, 7.997, 0.329], [10.489, 10.509, 4.616], [8.772, 7.74, 2.074]], "Hf": [[1.888, 5.434, 5.066], [4.009, 9.959, 0.167], [5.921, 3.752, 2.889], [4.238, 4.804, 0.251], [0.464, 3.101, 6.677], [6.753, 8.772, 4.611], [8.632, 5.79, 5.242]], "O": [[7.699, 4.424, 1.539], [3.911, 1.382, 6.776], [7.636, 7.515, 8.651], [9.21, 2.782, 7.471], [7.195, 2.088, 3.046], [10.257, 6.938, 9.84], [2.794, 1.327, 4.127], [6.117, 5.45, 9.949], [0.13, 9.453, 5.988], [2.156, 3.338, 5.274], [6.291, 0.308, 8.185], [4.602, 3.922, 6.136], [0.793, 9.569, 3.41], [0.964, 0.538, 7.759], [3.649, 9.664, 5.565], [4.344, 4.86, 3.768], [10.521, 4.715, 5.589], [2.285, 3.845, 0.479], [3.766, 10.254, 8.589], [3.938, 4.174, 8.882], [2.112, 2.887, 7.957], [0.979, 7.096, 4.489], [3.205, 10.529, 1.834], [8.925, 1.648, 1.232], [2.488, 5.972, 9.524], [4.465, 7.733, 9.502], [1.336, 1.944, 1.972], [3.207, 6.023, 1.521], [5.237, 8.41, 7.014], [2.157, 8.516, 10.301], [6.749, 3.313, 8.048], [0.343, 1.656, 5.131], [5.67, 5.844, 7.21], [4.951, 3.326, 1.237], [7.571, 9.523, 10.168], [2.684, 1.283, 10.216], [7.336, 2.175, 5.653], [8.788, 4.087, 9.644], [8.997, 0.24, 6.987], [10.526, 4.901, 0.992], [2.475, 7.923, 7.681], [9.664, 3.168, 3.195], [7.968, 7.552, 5.585], [5.592, 0.493, 0.06], [6.439, 10.542, 5.77], [3.025, 8.3, 3.267], [1.487, 4.464, 3.198], [4.863, 8.466, 1.36], [5.074, 2.395, 4.172], [7.843, 8.759, 3.077], [7.948, 6.92, 0.704], [0.602, 4.489, 8.678], [9.713, 8.708, 0.905], [0.311, 2.255, 10.148], [8.0, 1.427, 9.391], [3.552, 6.618, 5.438], [5.678, 5.794, 1.745], [5.415, 10.407, 3.595], [10.046, 9.213, 8.757], [8.426, 5.269, 7.193], [1.016, 7.208, 1.908], [5.513, 7.325, 4.049], [2.19, 5.208, 6.992], [6.91, 4.958, 4.531], [9.139, 6.205, 3.147], [9.114, 0.534, 3.728]], "Si": [[2.865, 7.543, 9.167], [6.901, 0.26, 9.756], [8.235, 3.974, 8.071], [2.263, 4.59, 8.462], [1.388, 8.087, 3.294], [1.646, 2.297, 0.414], [10.343, 10.029, 7.435], [6.962, 5.676, 0.724], [8.789, 1.791, 2.795]], "Ti": [[4.883, 10.369, 6.991], [7.647, 1.365, 7.166], [3.596, 10.33, 3.577], [5.98, 7.231, 8.381], [1.277, 2.542, 3.681], [2.575, 1.098, 8.297], [4.45, 7.224, 2.459], [5.152, 5.573, 5.18]]}}, "structure_relaxed_by_dft": {"cubic_cell_side_angstrom": 10.587, "positions_angstrom": {"Al": [[10.176, 5.201, 9.841], [3.748, 2.504, 5.338], [6.372, 1.232, 4.406], [9.314, 4.647, 2.273], [5.253, 4.188, 7.701], [8.82, 8.314, 9.762], [3.535, 8.075, 6.312], [1.577, 5.252, 1.628], [9.184, 2.273, 10.281], [0.571, 7.997, 0.325], [10.457, 10.479, 4.604], [8.765, 7.732, 2.066]], "Hf": [[1.894, 5.408, 5.064], [3.99, 9.921, 0.167], [5.91, 3.753, 2.884], [4.225, 4.803, 0.258], [0.461, 3.055, 6.679], [6.765, 8.759, 4.622], [8.646, 5.773, 5.225]], "O": [[7.681, 4.409, 1.534], [3.9, 1.379, 6.76], [7.659, 7.463, 8.606], [9.185, 2.754, 7.462], [7.173, 2.092, 3.027], [10.241, 6.921, 9.82], [2.798, 1.334, 4.106], [6.102, 5.46, 9.918], [0.151, 9.428, 5.979], [2.146, 3.319, 5.288], [6.268, 0.308, 8.167], [4.588, 3.919, 6.125], [0.762, 9.539, 3.389], [0.933, 0.594, 7.718], [3.646, 9.644, 5.544], [4.328, 4.857, 3.765], [10.505, 4.682, 5.594], [2.276, 3.842, 0.467], [3.756, 10.236, 8.568], [3.93, 4.176, 8.872], [2.122, 2.885, 7.952], [0.964, 7.066, 4.482], [3.177, 10.481, 1.833], [8.933, 1.626, 1.238], [2.479, 5.971, 9.518], [4.455, 7.741, 9.484], [1.32, 1.933, 1.964], [3.197, 6.011, 1.54], [5.235, 8.394, 6.993], [2.149, 8.521, 10.273], [6.719, 3.291, 8.027], [0.343, 1.632, 5.104], [5.647, 5.842, 7.198], [4.928, 3.316, 1.238], [7.515, 9.461, 10.107], [2.673, 1.272, 10.194], [7.338, 2.19, 5.624], [8.759, 4.075, 9.623], [8.959, 0.212, 6.964], [10.503, 4.878, 0.984], [2.47, 7.923, 7.655], [9.631, 3.163, 3.202], [7.986, 7.54, 5.58], [5.567, 0.49, 0.067], [6.427, 10.541, 5.765], [3.009, 8.277, 3.267], [1.488, 4.44, 3.193], [4.853, 8.443, 1.368], [5.068, 2.399, 4.172], [7.833, 8.743, 3.072], [7.937, 6.91, 0.702], [0.592, 4.487, 8.635], [9.685, 8.71, 0.889], [0.303, 2.26, 10.112], [7.974, 1.417, 9.383], [3.55, 6.613, 5.401], [5.669, 5.777, 1.745], [5.414, 10.392, 3.58], [10.045, 9.206, 8.754], [8.383, 5.236, 7.158], [1.004, 7.187, 1.896], [5.518, 7.323, 4.052], [2.226, 5.224, 6.985], [6.901, 4.966, 4.511], [9.124, 6.191, 3.13], [9.059, 0.523, 3.748]], "Si": [[2.855, 7.538, 9.143], [6.875, 0.253, 9.738], [8.207, 3.949, 8.049], [2.259, 4.59, 8.447], [1.371, 8.061, 3.288], [1.635, 2.296, 0.408], [10.324, 10.012, 7.419], [6.952, 5.666, 0.72], [8.765, 1.781, 2.798]], "Ti": [[4.874, 10.344, 6.979], [7.618, 1.354, 7.133], [3.601, 10.305, 3.569], [5.987, 7.213, 8.379], [1.282, 2.528, 3.672], [2.57, 1.102, 8.279], [4.44, 7.203, 2.48], [5.153, 5.565, 5.176]]}}, "run_times": ["melt and quench on the learned potential PET-MAD-S 1.6 (with VASP's single points, to correct its pressure), 6 runs (97 to 102 atoms): 6,114 to 6,402 s each on 4 vCPUs (AMD EPYC).", "r²SCAN+rVV10 relaxation in VASP, 6 runs (97 to 102 atoms): 219 to 1,001 s each on 16 vCPUs (AMD EPYC, Intel Xeon).", "r²SCAN response to a field in VASP, 4 runs (97 to 102 atoms): 712 to 1,243 s each on 16 vCPUs (AMD EPYC, Intel Xeon).", "r²SCAN+rVV10 force constants in VASP, 4 runs (97 to 102 atoms): 436 to 1,243 s each on 16 vCPUs (AMD EPYC, Intel Xeon).", "r²SCAN+rVV10 elastic constants in VASP, 6 runs (97 to 102 atoms): 667 to 1,368 s each on 16 vCPUs (AMD EPYC, Intel Xeon).", "HSE06 levels in VASP, 4 runs (97 to 102 atoms): 161 to 244 s each on 16 vCPUs (AMD EPYC, Intel Xeon).", "r²SCAN optical spectrum in VASP, 4 runs (97 to 102 atoms): 532 to 735 s each on 16 vCPUs (AMD EPYC, Intel Xeon).", "r²SCAN response to a field in VASP (again, by damped steps, as the Born charges had missed their sum rule) (102 atoms): 2,551 s on 16 vCPUs (AMD EPYC)."]}